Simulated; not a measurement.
{"title": "The resistivity that Re2Al's own point defects add", "method": "Plane-wave PAW DFT, at 570 eV with a Fermi–Dirac smearing of 0.1 eV. In a small cell of 75 sites, r²SCAN relaxed each defect from one or more shaken starts with no symmetry, and the lowest end was searched for lower electronic and magnetic states in each functional but LAK, which is run without spin, and only where r²SCAN finds no moment. A moment that gains under 0.01 eV is dropped. That form, and up to two within 0.2 eV of it, were then relaxed with their symmetry held in a large cell of 216 sites at the crystal's own lattice, which chose between them. The resistivity is that of a lone defect in the infinite metal, to all orders in the large cell's self-consistent potential (on 4×4×4 k-points), and is averaged over its equivalent sites and orientations. One at.% is one defect for each 100 of the crystal's atoms. PBEsol, RPBE and LAK take the same structure, scaled to their own volume of the crystal. It's the cold, dilute limit, with no phonons, clusters or Kondo effect, and with no spin–orbit coupling unless that is named.", "our tests": "In our r²SCAN tests on about ten symmetric defects in six good metals, a denser mesh or a smearing of 0.04 eV changed the resistivity by at most 2%, and a cell of half the size by at most 4% (or 5% for one very weak scatterer). On 28 impurities' places, about twice as many fresh starts of the same kinds found nothing lower by more than about 0.01 eV, but other kinds of start often did. The functionals' spread is no bound on the error.", "lab check": "This method passed its lab check on elemental metals. The main method differed from the measured residual resistivities of 67 solutes and vacancies, in 12 elemental metals, by 30% on average, where our limit for passing is 35%. The 6 vacancies were off by a factor of 1.6 on average (5 too high), and the 12 solutes in cobalt by a factor of 1.6 on average (11 too low). The worst was a magnetic solute, too low by a factor of 4.9 in r²SCAN, but within a quarter in three other functionals. The main method differed from 6 less certain values, among them Ru's only two, by a factor of 2.3 on average. We found no measurement for Rh, Ir or a compound.", "host": {"formula": "Re2Al", "structure": "C11b", "space group": "I4/mmm (139)", "a, b and c in r²SCAN, Å": [2.985, 2.985, 9.565]}, "defects": [{"defect": "Al between the sites", "the added resistivity in the dilute limit, in µΩ·cm per at.%, as a mean over directions": {"r²SCAN": 21.3, "PBEsol": 20.2, "RPBE": 21.0, "LAK": 23.8}, "the methods' range, as % of their mean": 17, "that resistivity along each axis, in r²SCAN": {"a": 18.5, "c": 27.0}, "that resistivity from the small cell, in r²SCAN": {"relaxed": 21.6, "relaxed, with spin–orbit coupling": 24.9}, "the relaxed defect, in r²SCAN": {"nearest atoms' distances from it, Å (and those of their sites in the perfect crystal)": ["1 Al at 2.16 (1.44)", "2 Re at 2.25 (1.75)", "2 Al at 2.40 (2.22)", "1 Al at 2.67 (2.78)"], "largest move of a host atom, Å": 0.72, "swelling of the crystal at a fixed number of sites, Å³, from the stress": 21.0}, "search": {"starts": 7, "of which ended in this form": 2, "next lowest ends, in r²SCAN": [{"eV higher, in the large cell": 0.06, "nearest atoms": {"Al": 3, "Re": 2}, "shortest distance, Å": 2.18}, {"eV higher, in the small cell": 0.21, "nearest atoms": {"Re": 6, "Al": 1}, "shortest distance, Å": 2.2}, {"eV higher, in the small cell": 0.33, "nearest atoms": {"Re": 7, "Al": 1}, "shortest distance, Å": 2.19}]}, "doubts": ["Some of these results are doubtful; see the notes after them."], "notes_on_the_results": {"doubts": ["A host atom has moved 0.72 Å from its site, so the name says only how the defect began, and the method is less reliable for it.", "Spin–orbit coupling, which these values lack, raises the small cell's by 15%."]}}, {"defect": "Re between the sites", "the added resistivity in the dilute limit, in µΩ·cm per at.%, as a mean over directions": {"r²SCAN": 40.8, "PBEsol": 39.4, "RPBE": 40.8, "LAK": 44.2}, "the methods' range, as % of their mean": 12, "that resistivity along each axis, in r²SCAN": {"a": 35.1, "c": 52.3}, "that resistivity from the small cell, in r²SCAN": {"relaxed": 37.1, "relaxed, with spin–orbit coupling": 40.5}, "the relaxed defect, in r²SCAN": {"nearest atoms' distances from it, Å (and those of their sites in the perfect crystal)": ["2 Re at 2.28 (1.62)", "4 Al at 2.39 (2.11)"], "largest move of a host atom, Å": 0.66, "swelling of the crystal at a fixed number of sites, Å³, from the stress": 24.9, "Bader charge, e": -2.32, "host atoms' median Bader charges, e": {"Al": 2.14, "Re": -1.07}}, "search": {"starts": 6, "of which ended in this form": 2, "next lowest ends, in r²SCAN": [{"eV higher, in the small cell": 0.58, "nearest atoms": {"Re": 3, "Al": 4}, "shortest distance, Å": 2.23}, {"eV higher, in the small cell": 0.58, "nearest atoms": {"Re": 6, "Al": 1}, "shortest distance, Å": 2.23}, {"eV higher, in the small cell": 1.62, "nearest atoms": {"Re": 4, "Al": 4}, "shortest distance, Å": 2.33}]}, "doubts": ["Some of these results are doubtful; see the notes after them."], "notes_on_the_results": {"doubts": ["A host atom has moved 0.66 Å from its site, so the name says only how the defect began, and the method is less reliable for it.", "Its r²SCAN energy of formation is about 0.6 eV lower than in the small cell, and so may not have converged.", "In LAK the program warns that the defect's disturbance fills the supercell."]}}, {"defect": "a vacancy on the Al site", "the added resistivity in the dilute limit, in µΩ·cm per at.%, as a mean over directions": {"r²SCAN": 14.6, "PBEsol": 13.3, "RPBE": 14.0, "LAK": 16.8}, "the methods' range, as % of their mean": 24, "that resistivity along each axis, in r²SCAN": {"a": 11.5, "c": 20.8}, "that resistivity from the small cell, in r²SCAN": {"relaxed": 12.2, "with the host's atoms left on their sites": 9.92, "relaxed, with spin–orbit coupling": 13.1}, "the relaxed defect, in r²SCAN": {"nearest atoms' distances from the empty site, Å (and those of their sites in the perfect crystal)": ["8 Re at 2.63 (2.66)", "4 Al at 2.99 (2.98)", "2 Re at 3.09 (3.16)"], "largest move of a host atom, Å": 0.08, "swelling of the crystal at a fixed number of sites, Å³, from the stress": -3.1}, "search": {"starts": 1}, "doubts": ["Some of these results are doubtful; see the notes after them."], "notes_on_the_results": {"doubts": ["The small cell's value is 16% lower, so the large one's may not have converged."]}}, {"defect": "a vacancy on the Re site", "the added resistivity in the dilute limit, in µΩ·cm per at.%, as a mean over directions": {"r²SCAN": 28.4, "PBEsol": 28.3, "RPBE": 29.0, "LAK": 29.5}, "the methods' range, as % of their mean": 4, "that resistivity along each axis, in r²SCAN": {"a": 24.3, "c": 36.7}, "that resistivity from the small cell, in r²SCAN": {"relaxed": 29.6, "with the host's atoms left on their sites": 28.1, "relaxed, with spin–orbit coupling": 31.8}, "the relaxed defect, in r²SCAN": {"nearest atoms' distances from the empty site, Å (and those of their sites in the perfect crystal)": ["4 Re at 2.55 (2.62)", "4 Al at 2.56 (2.66)", "4 Re at 3.02 (2.98)", "1 Al at 3.11 (3.16)"], "largest move of a host atom, Å": 0.1, "swelling of the crystal at a fixed number of sites, Å³, from the stress": -3.2}, "search": {"starts": 1}}, {"defect": "Al on the Re site", "the added resistivity in the dilute limit, in µΩ·cm per at.%, as a mean over directions": {"r²SCAN": 35.2, "PBEsol": 35.2, "RPBE": 36.0, "LAK": 36.4}, "the methods' range, as % of their mean": 3, "that resistivity along each axis, in r²SCAN": {"a": 29.7, "c": 46.3}, "that resistivity from the small cell, in r²SCAN": {"relaxed": 35.4, "with the host's atoms left on their sites": 35.0, "relaxed, with spin–orbit coupling": 37.4}, "the relaxed defect, in r²SCAN": {"nearest atoms' distances from it, Å (and those of their sites in the perfect crystal)": ["4 Re at 2.61 (2.60)", "4 Al at 2.74 (2.67)", "4 Re at 3.02 (2.98)", "1 Al at 3.09 (3.14)", "1 Re at 3.14 (3.26)"], "largest move of a host atom, Å": 0.12, "swelling of the crystal at a fixed number of sites, Å³, from the stress": 1.2, "Bader charge, e": 1.73, "host atoms' median Bader charges, e": {"Al": 2.13, "Re": -1.06}}, "search": {"starts": 1}}, {"defect": "Re on the Al site", "the added resistivity in the dilute limit, in µΩ·cm per at.%, as a mean over directions": {"r²SCAN": 22.2, "PBEsol": 21.0, "RPBE": 21.9, "LAK": 24.6}, "the methods' range, as % of their mean": 16, "that resistivity along each axis, in r²SCAN": {"a": 20.3, "c": 26.1}, "that resistivity from the small cell, in r²SCAN": {"relaxed": 22.9, "with the host's atoms left on their sites": 19.3, "relaxed, with spin–orbit coupling": 25.0}, "the relaxed defect, in r²SCAN": {"nearest atoms' distances from it, Å (and those of their sites in the perfect crystal)": ["8 Re at 2.66 (2.66)", "4 Al at 3.04 (2.98)", "2 Re at 3.13 (3.16)"], "largest move of a host atom, Å": 0.05, "swelling of the crystal at a fixed number of sites, Å³, from the stress": 1.2, "Bader charge, e": -0.23, "host atoms' median Bader charges, e": {"Al": 2.13, "Re": -1.06}}, "search": {"starts": 1}}], "off its composition": {"about": "The host's chemical potentials are those of dilute vacancies and antisites (and of any self-interstitials that were calculated) at a low temperature. An excess is held by the commonest of them, as long as that has under 2% of its sites at 400 °C. Near that limit, or near a switch, several defects share it. In our tests the given value was then up to 45% off at that limit, and up to severalfold or more at a switch. No second phase is allowed for, so a real compound may not get that far off its composition.", "energies of formation at the exact composition, eV": {"Al between the sites": {"r²SCAN": 7.58, "PBEsol": 7.46, "RPBE": 7.05}, "Re between the sites": {"r²SCAN": 8.14, "PBEsol": 8.12, "RPBE": 7.56}, "a vacancy on the Al site": {"r²SCAN": 2.83, "PBEsol": 2.95, "RPBE": 2.62}, "a vacancy on the Re site": {"r²SCAN": 2.66, "PBEsol": 2.74, "RPBE": 2.44}, "Al on the Re site": {"r²SCAN": 1.37, "PBEsol": 1.39, "RPBE": 1.3}, "Re on the Al site": {"r²SCAN": 1.37, "PBEsol": 1.39, "RPBE": 1.3}}, "an excess of Re": {"is held by": {"r²SCAN": "Re on the Al site", "PBEsol": "Re on the Al site", "RPBE": "Re on the Al site"}, "added resistivity in the dilute limit, µΩ·cm for each at.% more Re": {"r²SCAN": 22.2, "PBEsol": 21.0, "RPBE": 21.9}}, "an excess of Al": {"is held by": {"r²SCAN": "Al on the Re site", "PBEsol": "Al on the Re site", "RPBE": "Al on the Re site"}, "added resistivity in the dilute limit, µΩ·cm for each at.% more Al": {"r²SCAN": 35.2, "PBEsol": 35.2, "RPBE": 36.0}}}, "series": ["The resistivity of compounds for wiring that are off their composition", "The resistivity of self-interstitials in conductors for wiring", "The resistivity of vacancies in conductors for wiring", "The resistivity of antisites in conductors for wiring"], "structures, in r²SCAN": {"crystal": {"primitive vectors, Å": [[-2.9847, 0.0, 0.0], [0.0, 2.9847, 0.0], [1.4924, -1.4924, -4.7823]], "atoms, Å": ["Al 0 0 0", "Re -1.4924 1.4924 -1.6189", "Re 0 0 -3.1634"], "supercell, in primitive vectors": [[4, 4, 2], [4, -2, 2], [2, 2, -2]]}, "Al between the sites": {"place in the crystal, Å": [-1.015, 1.969, 0.0], "nearest atoms, from there": ["Al 0 0 0", "Al 1.526 1.526 0", "Re -0.536 -0.536 -2.116", "Re -0.536 -0.536 2.116", "Al 1.049 -2.161 0", "Al -2.161 1.049 0", "Al -1.885 -1.885 0", "Re -0.437 2.423 1.624", "Re -0.437 2.423 -1.624", "Re 2.423 -0.437 -1.624", "Re 2.423 -0.437 1.624", "Re 1.056 1.056 -3.315", "Re 1.056 1.056 3.315", "Re -3.445 -0.484 -1.688", "Re -0.484 -3.445 1.688", "Re -0.484 -3.445 -1.688", "Re -3.445 -0.484 1.688", "Re 1.07 -2.026 -3.305", "Re -2.026 1.07 -3.305", "Re 1.07 -2.026 3.305", "Re -2.026 1.07 3.305", "Re 2.579 2.579 1.766", "Re 2.579 2.579 -1.766", "Al 1.015 4.048 0", "Al 4.048 1.015 0", "Al 3.951 -1.93 0", "Al -1.93 3.951 0"]}, "Re between the sites": {"place in the crystal, Å": [-1.492, 1.492, 0.0], "nearest atoms, from there": ["Re 0 0 0", "Re 0 0 -2.281", "Re 0 0 2.281", "Al 1.693 -1.693 0", "Al -1.693 -1.693 0", "Al -1.693 1.693 0", "Al 1.693 1.693 0", "Re -2.931 0 -1.665", "Re 0 2.931 1.665", "Re 0 2.931 -1.665", "Re 0 -2.931 1.665", "Re 0 -2.931 -1.665", "Re 2.931 0 -1.665", "Re -2.931 0 1.665", "Re 2.931 0 1.665", "Re 1.563 -1.563 -3.363", "Re -1.563 -1.563 -3.363", "Re -1.563 1.563 -3.363", "Re 1.563 -1.563 3.363", "Re 1.563 1.563 -3.363", "Re -1.563 -1.563 3.363", "Re -1.563 1.563 3.363", "Re 1.563 1.563 3.363"]}, "a vacancy on the Al site": {"place in the crystal, Å": [0.0, 0.0, 0.0], "nearest atoms, from there": ["Re -1.489 1.489 -1.581", "Re 1.489 -1.489 1.581", "Re -1.489 -1.489 1.581", "Re -1.489 -1.489 -1.581", "Re -1.489 1.489 1.581", "Re 1.489 1.489 -1.581", "Re 1.489 -1.489 -1.581", "Re 1.489 1.489 1.581", "Al -2.987 0 0", "Al 0 2.987 0", "Al 0 -2.987 0", "Al 2.987 0 0", "Re 0 0 -3.086", "Re 0 0 3.086", "Al -2.999 2.999 0", "Al 2.999 2.999 0", "Al -2.999 -2.999 0", "Al 2.999 -2.999 0", "Re -2.98 0 -3.124", "Re 0 -2.98 3.124", "Re 0 2.98 -3.124", "Re -2.98 0 3.124", "Re 0 -2.98 -3.124", "Re 2.98 0 -3.124", "Re 2.98 0 3.124", "Re 0 2.98 3.124"]}, "a vacancy on the Re site": {"place in the crystal, Å": [-1.492, 1.492, -1.619], "nearest atoms, from there": ["Re 1.468 -1.468 -1.478", "Re -1.468 -1.468 -1.478", "Re -1.468 1.468 -1.478", "Re 1.468 1.468 -1.478", "Al 1.44 -1.44 1.559", "Al -1.44 -1.44 1.559", "Al -1.44 1.44 1.559", "Al 1.44 1.44 1.559", "Re -3.02 0 -0.034", "Re 0 3.02 -0.034", "Re 0 -3.02 -0.034", "Re 3.02 0 -0.034", "Al 0 0 -3.112", "Re 0 0 3.301", "Re -2.99 2.99 0.027", "Re 2.99 2.99 0.027", "Re -2.99 -2.99 0.027", "Re 2.99 -2.99 0.027", "Al -2.975 0 -3.15", "Al 0 -2.975 -3.15", "Al 2.975 0 -3.15", "Al 0 2.975 -3.15", "Re 0 2.971 3.208", "Re 0 -2.971 3.208", "Re -2.971 0 3.208", "Re 2.971 0 3.208"]}, "Al on the Re site": {"place in the crystal, Å": [-1.492, 1.492, -1.619], "nearest atoms, from there": ["Al 0 0 -0.02", "Re 1.51 -1.51 -1.52", "Re -1.51 -1.51 -1.52", "Re -1.51 1.51 -1.52", "Re 1.51 1.51 -1.52", "Al 1.548 -1.548 1.62", "Al -1.548 -1.548 1.62", "Al -1.548 1.548 1.62", "Al 1.548 1.548 1.62", "Re -3.015 0 -0.027", "Re 0 3.015 -0.027", "Re 0 -3.015 -0.027", "Re 3.015 0 -0.027", "Al 0 0 -3.105", "Re 0 0 3.117", "Re -3.007 3.007 0.018", "Re 3.007 3.007 0.018", "Re -3.007 -3.007 0.018", "Re 3.007 -3.007 0.018", "Al -2.981 0 -3.153", "Al 0 -2.981 -3.153", "Al 2.981 0 -3.153", "Al 0 2.981 -3.153", "Re 0 2.984 3.203", "Re 0 -2.984 3.203", "Re -2.984 0 3.203", "Re 2.984 0 3.203"]}, "Re on the Al site": {"place in the crystal, Å": [0.0, 0.0, 0.0], "nearest atoms, from there": ["Re 0 0 0", "Re -1.51 1.51 -1.587", "Re 1.51 -1.51 1.587", "Re -1.51 -1.51 1.587", "Re -1.51 -1.51 -1.587", "Re -1.51 1.51 1.587", "Re 1.51 1.51 -1.587", "Re 1.51 -1.51 -1.587", "Re 1.51 1.51 1.587", "Al -3.038 0 0", "Al 0 3.038 0", "Al 0 -3.038 0", "Al 3.038 0 0", "Re 0 0 -3.125", "Re 0 0 3.125", "Al -3.013 3.013 0", "Al 3.013 3.013 0", "Al -3.013 -3.013 0", "Al 3.013 -3.013 0", "Re -2.983 0 -3.154", "Re 0 -2.983 3.154", "Re 0 2.983 -3.154", "Re -2.983 0 3.154", "Re 0 -2.983 -3.154", "Re 2.983 0 -3.154", "Re 2.983 0 3.154", "Re 0 2.983 3.154"]}}, "run_times": ["r²SCAN relaxation of the perfect crystal (3 atoms): 24 s on 8 vCPUs (AMD EPYC).", "r²SCAN relaxations from several starts, without symmetry, in the DFT code, 6 runs (74 to 76 atoms): 678 to 3,363 s each on 16 vCPUs (AMD EPYC).", "r²SCAN relaxation, 7 runs (215 to 217 atoms): 178 to 717 s each on 16 vCPUs (AMD EPYC).", "r²SCAN search for lower electronic states in the DFT code, 6 runs (74 to 76 atoms): 478 to 601 s each on 16 vCPUs (AMD EPYC).", "PBEsol stresses of the perfect crystal, for its volume, in the DFT code (3 atoms): 29 s on 8 vCPUs (AMD EPYC).", "PBEsol search for lower electronic states in the DFT code, 6 runs (74 to 76 atoms): 205 to 257 s each on 16 vCPUs (AMD EPYC).", "RPBE stresses of the perfect crystal, for its volume, in the DFT code (3 atoms): 27 s on 8 vCPUs (AMD EPYC).", "RPBE search for lower electronic states in the DFT code, 6 runs (74 to 76 atoms): 195 to 346 s each on 16 vCPUs (AMD EPYC).", "r²SCAN residual resistivity in the DFT code, in which at least one calculation stopped for want of memory: 506 s on 16 vCPUs (AMD EPYC).", "r²SCAN residual resistivity in the DFT code (217 atoms): 41 s on one H200.", "PBEsol residual resistivity in the DFT code, in which at least one calculation stopped for want of memory: 499 s on 16 vCPUs (AMD EPYC).", "PBEsol residual resistivity in the DFT code (217 atoms): 26 s on one H200.", "RPBE residual resistivity in the DFT code, in which at least one calculation stopped for want of memory: 415 s on 16 vCPUs (AMD EPYC).", "RPBE residual resistivity in the DFT code (217 atoms): 25 s on one H200.", "LAK stresses of the perfect crystal, for its volume, in the DFT code (3 atoms): 47 s on 8 vCPUs (Intel Xeon).", "LAK residual resistivity in the DFT code, in which at least one calculation stopped for want of memory: 169 s on 16 vCPUs (AMD EPYC).", "LAK residual resistivity in the DFT code (217 atoms): 32 s on one H200.", "r²SCAN residual resistivity in the DFT code, 15 runs (74 to 217 atoms): 79 to 854 s each on 16 vCPUs (AMD EPYC, Intel Xeon).", "r²SCAN+SOC residual resistivity in the DFT code, in which at least one calculation stopped for want of memory: 476 s on 16 vCPUs (AMD EPYC).", "r²SCAN+SOC residual resistivity in the DFT code (76 atoms): 35 s on one H200.", "r²SCAN single point on the perfect supercell in the DFT code, 2 runs (75 to 216 atoms): 26 to 101 s each on 16 vCPUs (AMD EPYC).", "PBEsol single point on the perfect supercell in the DFT code (216 atoms): 106 s on 16 vCPUs (AMD EPYC).", "RPBE single point on the perfect supercell in the DFT code (216 atoms): 103 s on 16 vCPUs (AMD EPYC).", "r²SCAN stresses of the perfect crystal, for its volume, in the DFT code (3 atoms): 16 s on 8 vCPUs (AMD EPYC).", "PBEsol residual resistivity in the DFT code, 5 runs (215 to 217 atoms): 387 to 613 s each on 16 vCPUs (AMD EPYC).", "RPBE residual resistivity in the DFT code, 5 runs (215 to 217 atoms): 350 to 826 s each on 16 vCPUs (AMD EPYC, Intel Xeon).", "LAK residual resistivity in the DFT code, 5 runs (215 to 217 atoms): 454 to 728 s each on 16 vCPUs (AMD EPYC).", "r²SCAN+SOC residual resistivity in the DFT code, 5 runs (74 to 76 atoms): 511 to 771 s each on 16 vCPUs (AMD EPYC)."]}